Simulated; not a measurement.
{"formula": "Li2ZnRhF8", "space_group": "Cmmm", "property": "band gap", "method": {"name": "HSE06, without phonons or spin–orbit coupling", "program": "dft", "known_error": "In our one test on a magnet of a 4d or 5d metal HSE06's gap was about 2 eV wider than the measured one, and in 44 magnetic insulators of 3d metals it missed by 0.7 eV on average."}, "notes": ["An atomic sphere holds only a third to three quarters of a 4d or 5d ion's spin.", "Coordinates of k are in the reciprocal axes of the conventional cell.", "The remaining notes are on the crystal's structure and ground state.", "r²SCAN can choose the wrong magnetic order, or give one to a crystal that really has none."], "caution": "The crystal's structure or ground state is in some doubt; see the notes after the results.", "structure": {"cell": {"a": 6.366, "b": 6.657, "c": 6.281}, "sites": [["Li", "4k", 0, 0, 0.2263], ["Zn", "2b", 0.5, 0, 0], ["Rh", "2c", 0.5, 0, 0.5], ["F", "4g", 0.2032, 0, 0], ["F", "4h", 0.2034, 0, 0.5], ["F", "8n", 0, 0.3052, 0.2712]], "relaxed_in": "r²SCAN", "starting_structure": "a calculated one from the Alexandria database"}, "values": {"band_gap_eV": 2.17, "gap_type": "direct", "valence_top_at": "zone-boundary point k = (0.5, 0.5, 0)", "conduction_bottom_at": "zone-boundary point k = (0.5, 0.5, 0)", "least_direct_gap_eV": 2.17, "sizes_of_the_largest_moments_within_atomic_spheres_μB": {"Rh": 0.61}}, "ground_state": {"method": "r²SCAN", "program": "dft", "energy_above_hull_meV_per_atom": 37, "band_gap_eV": 0.37, "magnetic_order": "ferromagnetic", "kind_of_order_is_decided_in_this_method": false}, "notes_on_the_results": {"notes": ["Both edges belong to the minority spin.", "The remaining notes are on the crystal's structure and ground state.", "The magnetic order is undecided, since the lowest states are too close to rank with confidence.", "The gap depends on the order: in r²SCAN and on the same k-points, another state, with opposed spins and no net moment, has a gap that is 0.09 eV wider.", "The ground state leaves out spin–orbit coupling, which is strong on Rh, and can change or remove the moments, and with them the order and any gap."]}, "run_times": {"this_property": ["HSE06 single point with band energies (12 atoms, 64 k-points, bands at 2 k-points, spin-polarised): 46 s on 16 vCPUs (Intel Xeon)."]}}